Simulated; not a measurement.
{"formula": "Na3MoO4F", "space_group": "Pnma", "property": "refractive index and optical absorption", "method": {"name": "r²SCAN by independent particles, moved to HSE06's gap, without excitons, local fields, phonons or spin–orbit coupling", "program": "dft", "known_error": "In our tests on 54 crystals with direct gaps over 1.2 eV, it missed the refractive index measured below the gap by 3% on average, while Abbe numbers were about a quarter too high, and absorption near the edge was often only half the measured."}, "notes": ["The onsets share the error of HSE06's gap. In our tests on 35 oxides of early transition metals to which it gave over 4 eV, HSE06's gap was always wider than the measured one, mostly an edge of absorption, by 1.0 eV on average.", "Coordinates of k are in the reciprocal axes of the conventional cell.", "The remaining notes are on the crystal's structure and ground state.", "In a wide-gap oxide of Ti, V, Nb, Ta, Mo or W, the gap in r²SCAN is typically 0 to 15% below the measured edge of absorption, by our tests."], "values": {"refractive_index_at_long_wavelengths": 1.68, "electronic_permittivity": 2.84, "refractive_index_at_589_nm": 1.71, "birefringence_at_long_wavelengths": 0.003, "birefringence_at_589_nm": 0.004, "abbe_number": 34, "onset_of_direct_absorption_at_1_per_μm_eV": 6.23, "onset_above_band_gap_eV": 0.02, "onset_of_direct_absorption_at_10_per_μm_eV": 6.25, "direct_absorption_at_589_nm_per_μm": 0, "efficiency_of_an_ideal_solar_cell_0.5_μm_thick_by_direct_absorption_percent": 0.0}, "structure": {"cell": {"a": 5.544, "b": 7.48, "c": 12.807}, "sites": [["Na", "4c", 0.2259, 0.25, 0.1074], ["Na", "8d", 0.2251, 0.54, 0.8204], ["Mo", "4c", 0.2087, 0.25, 0.5844], ["O", "4c", 0.3228, 0.25, 0.4558], ["O", "4c", 0.3883, 0.25, 0.9201], ["O", "8d", 0.189, 0.5573, 0.1508], ["F", "4c", 0.0044, 0.25, 0.268]], "relaxed_in": "r²SCAN", "starting_structure": "a calculated one from the Materials Project"}, "ground_state": {"method": "r²SCAN", "program": "dft", "energy_above_hull_meV_per_atom": 15, "magnetic_order": "none"}, "notes_on_the_results": {"notes": ["Every transition is moved up by 1.14 eV, which makes the least direct gap 6.23 eV, as in HSE06. That is also its band gap, to within 0.02 eV.", "The transition across r²SCAN's least direct gap, at a point near k = (0.5, 0.1, 0), is weak: its Kane energy 2|p|²/m is 0.34 eV, as a mean over polarisations (0.67 along a, 0.11 along b and 0.24 along c). Several states lie at each end, and the Kane energy is summed over those at one end. The first transition at that point whose mean Kane energy is 1 eV or more lies 0.06 eV higher. But absorption is strong just above that gap, so the transition across the least direct gap doesn't describe the edge.", "Up to 13 eV, the mean ε₂, smoothed by 0.1 eV, has peaks of 7.5 at 6.6 eV, 4.3 at 8.6 eV and 3.3 at 11.2 eV."]}, "run_times": {"this_property": ["HSE06 single point with band energies (36 atoms, 18 k-points, bands at 9 k-points): 48 s on 16 vCPUs (AMD EPYC).", "r²SCAN single point with independent-particle optics (36 atoms, 36 k-points, 18-point k-mesh for the optics, 276 bands, k·p interpolation between the k-points): 2.5 min on 4 vCPUs (AMD EPYC).", "r²SCAN single point with independent-particle optics (36 atoms, 36 k-points, 1 k-point for the optics, 90 empty bands): 52 s on 4 vCPUs (AMD EPYC).", "Together these used 26 vCPU-minutes."]}}